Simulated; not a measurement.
{"formula": "Ba3LaY2Cu6O14", "space_group": "Fmm2", "property": "band gap", "method": {"name": "HSE06, without phonons or spin–orbit coupling", "program": "dft", "known_error": "In our tests on nine magnetic oxides of copper, HSE06's gap was always wider than the measured one, by 1.4 eV on average."}, "notes": ["Whether the gap is direct is left open, since the calculated cell is nearly 2 copies of a smaller one, whose bands it folds together.", "HSE06 can hold up moments and open a false gap in a compound of more than divalent copper that is really a metal.", "The remaining notes are on the crystal's structure and ground state.", "Without a U, r²SCAN can turn an insulating oxide or halide with moments into a metal.", "r²SCAN can give a metal moments that are too large, or that the real one lacks, and can choose the wrong order."], "caution": "Some of these results are doubtful; see the notes after them.", "structure": {"cell": {"a": 7.59, "b": 7.774, "c": 23.105}, "sites": [["Ba", "4a", 0, 0, 0], ["Ba", "4a", 0, 0, 0.1852], ["Ba", "4a", 0, 0, 0.5023], ["La", "4a", 0, 0, 0.6845], ["Y", "4a", 0, 0, 0.3444], ["Y", "4a", 0, 0, 0.8415], ["Cu", "8b", 0.25, 0.25, 0.0947], ["Cu", "8b", 0.25, 0.25, 0.2704], ["Cu", "8b", 0.25, 0.25, 0.4128], ["O", "8b", 0.25, 0.25, 0.0149], ["O", "8b", 0.25, 0.25, 0.1748], ["O", "8c", 0, 0.2186, 0.7725], ["O", "8c", 0, 0.2435, 0.3997], ["O", "8d", 0.2166, 0, 0.6004], ["O", "8d", 0.2693, 0, 0.7801], ["O", "8d", 0.2419, 0, 0.9045]], "relaxed_in": "r²SCAN", "starting_structure": "a calculated one from the Materials Project"}, "values": {"band_gap_eV": 0.18, "gap_type": null, "least_direct_gap_eV": null, "sizes_of_the_largest_moments_within_atomic_spheres_μB": {"Cu": 0.68}}, "ground_state": {"method": "r²SCAN", "program": "dft", "energy_above_hull_meV_per_atom": 13, "band_gap_eV": 0.0, "magnetic_order": "antiferromagnetic"}, "notes_on_the_results": {"notes": ["HSE06's run for the gap ends with other moments than the ground state's: the net moment per formula unit goes from 0.00 to 1.00 μB and the moment on one Cu goes from 0.01 to 0.49 μB."]}, "run_times": {"this_property": ["HSE06 single point with band energies, 4 runs (26 atoms, 75 k-points, spin-polarised): from 4.0 min (bands at 6 k-points) to 4.7 min (bands at 7 k-points) on 32 vCPUs (AMD EPYC), summing to 18 min.", "PBEsol+U single point, 2 runs (26 atoms, 9 k-points, spin-polarised): 21 to 27 s each on 4 vCPUs (AMD EPYC).", "PBEsol+U search for the lowest filling of the orbitals (26 atoms, 9 k-points, spin-polarised, light settings): 84 s on 4 vCPUs (AMD EPYC).", "Together these used 9.5 vCPU-hours."]}}